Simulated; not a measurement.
{"formula": "MnFeIr2", "space_group": "P4/mmm", "property": "Bader charges", "method": {"name": "r²SCAN, with Bader's analysis of the density", "program": "our DFT code", "known_error": "In our tests on over 100 crystals, our DFT code's and VASP's mean charges of an element differed by 0.01 e in the median, and by about 0.3 e at most, in perchlorates, where our DFT code's match a calculation with all the electrons."}, "notes": ["A Bader charge is not an oxidation state: in a salt it's usually smaller, and in an alloy it also counts how the atoms share the space.", "Our own script averages the atoms' charges, and gives any maximum of the density on a bond between two like atoms of a non-metal or metalloid to those atoms.", "Electrons between the atoms, as in an electride, count as an atom's unless the density has a maximum there.", "The values leave out spin–orbit coupling.", "The remaining notes are on the crystal's structure and ground state.", "r²SCAN puts the magnetic metals Cr, Fe and Co too low in energy beside many of their compounds, so one that has been made can seem unstable, most of all where that element is among its competing phases.", "r²SCAN can give a metal moments that are too large, or that the real one lacks, and can choose the wrong order."], "structure": {"cell": {"a": 3.908, "c": 3.54}, "sites": [["Mn", "1a", 0, 0, 0], ["Fe", "1c", 0.5, 0.5, 0], ["Ir", "2e", 0, 0.5, 0.5]], "relaxed_in": "r²SCAN", "starting_structure": "a calculated one from the Alexandria database"}, "values": {"mean_charges_e": {"Mn": 0.89, "Fe": 0.75, "Ir": -0.82}, "mean_basin_volumes_Å3": {"Mn": 9.5, "Fe": 9.6, "Ir": 17.5}}, "ground_state": {"method": "r²SCAN", "program": "our DFT code", "energy_above_hull_meV_per_atom": 43, "magnetic_order": "ferrimagnetic"}, "run_times": {"this_property": ["Our DFT code, r²SCAN single point with Bader charges (4 atoms, 3,744 k-points, spin-polarised): 78 s on 4 vCPUs (AMD EPYC)."]}}